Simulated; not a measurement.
{"formula": "Ba2OsH6", "space_group": "Fm-3m", "property": "effective masses", "method": {"name": "r²SCAN without spin–orbit coupling or phonons, as the bare bands' conductivity masses, averaged over each edge's carriers at 300 K", "program": "The DFT code and BoltzTraP2 26.3.1"}, "notes": ["The distance to the next band is the least at one k-point, among the states within 0.1 eV of the edge.", "Spin–orbit coupling on its heavy atoms can change the masses markedly.", "Spin–orbit coupling splits a degenerate valence top, and in our tests on nine cubic crystals made the holes' density-of-states mass 1.8 times lighter.", "The remaining notes are on the crystal's structure and ground state.", "The gap in r²SCAN is typically 20 to 30% too narrow, by our tests.", "With spin–orbit coupling a gap in r²SCAN is usually too narrow, so it needn't be nearer the real one than the gap without."], "caution": "Some of these results are doubtful; see the notes after them.", "values": {"electron_mass_mₑ": 1.2, "electron_density_of_states_mass_mₑ": 6.9, "effective_density_of_conduction_states_at_300_K_per_cm3": 4.6e+20, "conduction_bottom_at": "X", "distance_to_the_next_conduction_band_eV": 0.39, "hole_mass_mₑ": 4.6, "hole_density_of_states_mass_mₑ": 9.2, "effective_density_of_valence_states_at_300_K_per_cm3": 7e+20, "valence_top_at": "Γ", "distance_to_the_next_valence_band_eV": 0.0}, "structure": {"cell": {"a": 8.056}, "sites": [["Ba", "8c", 0.25, 0.25, 0.25], ["Os", "4a", 0, 0, 0], ["H", "24e", 0.215, 0, 0]], "relaxed_in": "r²SCAN", "starting_structure": "a calculated one from the Materials Project"}, "ground_state": {"method": "r²SCAN", "program": "dft", "energy_above_hull_meV_per_atom": 0, "magnetic_order": "none"}, "notes_on_the_results": {"notes": ["Three bands meet at the valence top.", "HSE06 puts the conduction bottom at W, so the electrons' masses may differ from these."], "on_the_method": {"known_error": "We have no test on bands as narrow as its holes', whose masses depend strongly on the functional, and whose real carriers often hop as small polarons."}}, "run_times": {"this_property": ["r²SCAN single point with band energies, 4 runs (9 atoms, 4×4×4 k-mesh): from 6 s (bands at 22 k-points) to 8 s (bands at 185 k-points) on 4 vCPUs (AMD EPYC), summing to 28 s.", "r²SCAN single point with band energies, 2 runs (9 atoms, 4×4×4 k-mesh, bands at 320 k-points): 7 to 8 s each on 16 vCPUs (AMD EPYC).", "BoltzTraP2, band interpolation and Boltzmann transport (9 atoms, 5 bands, 322 irreducible k-points): 16 s on 4 vCPUs (AMD EPYC).", "Together these used 6.9 vCPU-minutes."]}}